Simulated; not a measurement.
{"formula": "BeSnAsP", "space_group": "I2_12_12_1", "property": "point defect", "of": {"defect": "Be vacancy"}, "method": {"name": "r²SCAN supercell at one k-point, searched from several starting structures in PBEsol, corrected for its size, and set against HSE06's band edges", "program": "VASP 6.6.1, with our DFT code for the band edges and the permittivity, and pydefect 0.10.1 for the correction"}, "notes": ["Charges from +2 to −2 were calculated, in a supercell of 48 atoms whose images lie 10.3 Å apart. There, at one mean-value k-point, away from Γ, VASP relaxed 21 defect structures with PBEsol, and then, with r²SCAN, the best at each charge that the defect held. A relaxation stops, often at its first step in the second functional, once it is predicted to gain under 4 meV more in the first or 8 meV in the second, and that gain is counted. One that runs out of steps may have up to 50 meV left. The size correction (after Kumagai and Oba) uses a static permittivity of 12.4 to 12.6 by axis."], "caution": "Some of these results are doubtful; see the notes after them.", "structure": {"cell": {"a": 5.509, "b": 5.508, "c": 11.087}, "sites": [["Be", "4c", 0, 0.25, 0.1321], ["Sn", "4c", 0, 0.25, 0.6268], ["As", "4b", 0.25, 0.443, 0], ["P", "4a", 0.2026, 0, 0.25]], "relaxed_in": "r²SCAN", "starting_structure": "a calculated one from the Open Quantum Materials Database"}, "values": {"host_band_gap_eV": 1.38, "stable_charges": null, "transition_levels": [{"charges": "+2/+1", "above_valence_band_eV": 0.23, "below_conduction_band_eV": 1.14}, {"charges": "+1/0", "above_valence_band_eV": null, "below_conduction_band_eV": null}, {"charges": "0/-2", "above_valence_band_eV": null, "below_conduction_band_eV": null}], "formation_energy_with_fermi_level_at_valence_band_top_eV": {"+2": 1.48, "+1": 1.71, "0": 2.18, "-2": 3.3}, "formation_energy_with_fermi_level_in_mid_gap_eV": 1.92, "growth_for_these_energies": {"favours_the_defect": "most", "chemical_potentials_from_elements_at_0_K_eV": {"Be": -0.7}, "in_equilibrium_with": ["the phases into which the crystal would decompose, in its place", "elemental Sn", "solid BeSnAs₂ from the Materials Project", "solid SnAs (structure by analogy)"]}, "opposite_growth": {"chemical_potentials_from_elements_at_0_K_eV": {"Be": -0.23}, "in_equilibrium_with": ["the phases into which the crystal would decompose, in its place", "solid BeP₂ from the Materials Project", "solid Be₃P₂ (structure by analogy)"], "adds_to_formation_energy_eV": 0.47}, "unpaired_electrons": {"+2": 0, "+1": 1, "0": 0, "-2": 0}}, "ground_state": {"method": "r²SCAN", "program": "our DFT code", "energy_above_hull_meV_per_atom": 8, "magnetic_order": "none"}, "notes_on_the_results": {"notes": ["Aligned by the mean electrostatic potential, HSE06's valence-band top lies 0.23 eV below r²SCAN's, and its conduction-band bottom 0.15 eV above r²SCAN's, whose gap is 0.99 eV with the supercell's settings. These values leave out spin–orbit coupling, which narrows the ground state's gap by 0.04 eV. Unless it is said below, a deep level stays put while those edges move, so its depth changes by that edge's shift.", "At a charge of −2, its 2 nearest P (at first 2.20 Å away) move by under 0.05 Å on average, and its 2 nearest As (at first 2.27 Å away) move about 0.15 Å inwards. At a charge of 0, one As atom nearby moves 1.6 Å towards the site, and then has 2 P at 2.44 to 2.56 Å, 1 As at 2.71 Å and 1 Sn at 2.97 Å. At a charge of +1, with one unpaired electron and 60% of the atoms' spin on two Sn and two P, one As atom nearby moves 1.9 Å, into the empty site, and then has 2 P at 2.41 Å and 1 As at 2.54 Å. At a charge of +2, one As atom nearby moves 2.1 Å, into the empty site, and then has 2 P at 2.38 Å and 1 As at 2.51 Å.", "These energies put the crystal 8 meV per atom above its competing phases of other formulas, which is within the functional's error, so it is taken as level with them, which narrows the chemical potentials' range or fixes them.", "The following capture's numbers are only for information, and aren't settled, since the energy of one of its two charges isn't. At a charge of −1 the defect can capture a hole from the valence-band top, which frees 0.70 eV. The energy that the atoms then give to phonons is uncertain, since before they move the captured carrier may lie partly in a band, so it isn't given, and nor is what follows from it. Any error in HSE06's gap passes into these energies. This capture is at the level (0/−1), 0.70 eV above the valence-band top and 0.68 eV below the conduction-band bottom. That isn't among the levels above, since the state at a charge of −1 seems to miss being stable by 0.14 eV (which isn't settled) where it comes nearest. In that state, with one unpaired electron and 30% of the atoms' spin on one As, its 2 nearest P (at first 2.20 Å away) move about 0.05 Å inwards, and its 2 nearest As (at first 2.27 Å away) move about 0.1 Å inwards.", "At a charge of 0 or above, the vacancy's holes can bond the anions around it in many ways. So further starting structures brought those anions together, or moved one towards the empty site. The most promising new structures, if any, were also relaxed in r²SCAN, and count where it finds them clearly lower. A still lower one isn't ruled out. That near the valence-band top, and at so high a charge, (+2/+1) may not lie in the gap at all, given the error of the correction for the cell's size.", "This method gives each carrier all of its band edge's move from r²SCAN to HSE06, or none of it, though a carrier may really take a part. Carriers in a wide orbital are given all of it, which raises the calculated state by 0.2 eV at a charge of −1, and may be too much. So the energy at a charge of −1 turns on that, and isn't settled. That leaves the list of stable charges and the levels (+1/0) and (0/−2) unsettled.", "These numbers aren't settled, and are only for information. The charges that came out stable are +2, +1, 0 and −2. With the Fermi level at the valence-band top, the formation energy came out at 2.88 eV at a charge of −1. Counted from the valence-band top, the runs put the level (+1/0) at 0.47 eV and the level (0/−2) at 0.56 eV.", "The charge +1 is stable by only 0.12 eV, which is within this method's error, so it may not be stable at all. At a charge of +1 and +2 it has in effect become As on Be's site beside a vacancy of As. No barrier to that change was calculated, so a plain vacancy may persist, with other levels. Only the nearest neighbours are listed, so longer bonds may be left out.", "The remaining notes are on the crystal's structure and ground state.", "At its size, the gap in r²SCAN is typically 20 to 40% too narrow, by our tests, and can be under half the real one."], "on_the_method": {"known_error": "This sort of defect wasn't checked systematically, but donors' levels deeper than 0.1 eV were 0.4 eV from measured ones on average, and anion vacancies' 0.6 eV; formation energies were 0.5 eV off for Schottky and Frenkel pairs, nearly all in halides, and a like calculation of neutral oxygen vacancies was 0.8 eV off."}}, "run_times": {"this_property": ["Our DFT code, r²SCAN single point (8 atoms, 48 k-points): 8 s on 4 vCPUs (AMD EPYC).", "Our DFT code, HSE06 single point with band energies (8 atoms, 5×5×5 k-mesh, bands at 4 k-points): 99 s on 16 vCPUs (AMD EPYC).", "Our DFT code, r²SCAN single point with band energies (8 atoms, 128 k-points, bands at 4 k-points): 10 s on 4 vCPUs (AMD EPYC).", "Our DFT code, r²SCAN DFPT Γ-point phonons, permittivity and Born charges with their ground state (8 atoms, 128 k-points, 432-point k-mesh for the density and further k-points of its own for the field's response): 3.2 min on 16 vCPUs (AMD EPYC).", "pydefect, finite-size charge corrections, 17 runs: 2 to 3 s each on 4 vCPUs (AMD EPYC), summing to 37 s.", "Its runs, timed or not, include those on the perfect crystal, and any on an element, but not those behind its hull of competing phases."]}}